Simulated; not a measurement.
{"formula": "Na2Ni(C5O5)2·6H2O", "space_group": "P-1", "property": "effective masses", "method": {"name": "r²SCAN+U+rVV10 without spin–orbit coupling or phonons, as the bare bands' conductivity masses, averaged over each edge's carriers at 300 K", "program": "The DFT code and BoltzTraP2 26.3.1"}, "notes": ["A carrier's mass is the harmonic mean over directions.", "The distance to the next band is the least at one k-point, among the states within 0.1 eV of the edge.", "A density-of-states mass is that of one band with both spins which would hold as many carriers.", "The moments are held in their order, which a real crystal may have lost at 300 K. Another order, even of nearly the same energy, can halve or double a heavy mass.", "Values are capped at 50 mₑ. A heavier mass is only rough, and the interpolation's noise can make it far too light.", "These masses can depend strongly on the U, and with the same U two codes differed by a quarter in one of our tests. Real carriers in such a crystal may hop as small polarons, which are left out.", "Coordinates of k are in the reciprocal axes of the conventional cell.", "The remaining notes are on the crystal's structure and ground state.", "In our tests on oxides of divalent Mn or Ni, the gap in r²SCAN with a U was mostly too narrow, by up to 1.8 eV.", "r²SCAN+U+rVV10 can choose the wrong magnetic order, or give one to a crystal that really has none."], "caution": "Some of these results are doubtful; see the notes after them.", "structure": {"cell": {"a": 6.747, "b": 7.851, "c": 8.538, "alpha": 101.85, "beta": 111.25, "gamma": 97.2}, "sites": [["Na", "2i", 0.2436, 0.0065, 0.4953], ["Ni", "1a", 0, 0, 0], ["H", "2i", 0.1384, 0.3221, 0.595], ["H", "2i", 0.1321, 0.2496, 0.7509], ["H", "2i", 0.2822, 0.8739, 0.808], ["H", "2i", 0.3073, 0.8146, 0.0465], ["H", "2i", 0.3186, 0.7383, 0.6615], ["H", "2i", 0.4159, 0.0213, 0.1311], ["C", "2i", 0.1856, 0.318, 0.252], ["C", "2i", 0.1893, 0.3505, 0.093], ["C", "2i", 0.258, 0.4882, 0.385], ["C", "2i", 0.28, 0.5372, 0.1227], ["C", "2i", 0.3264, 0.6259, 0.3072], ["O", "2i", 0.0922, 0.215, 0.6251], ["O", "2i", 0.1217, 0.1636, 0.261], ["O", "2i", 0.118, 0.2289, 0.9518], ["O", "2i", 0.264, 0.5146, 0.5354], ["O", "2i", 0.2884, 0.9357, 0.034], ["O", "2i", 0.3065, 0.6074, 0.0125], ["O", "2i", 0.3464, 0.8651, 0.722], ["O", "2i", 0.4059, 0.7857, 0.3819]], "relaxed_in": "r²SCAN+U+rVV10 (U = 2.4 eV on Ni)", "starting_structure": "a measured one from the Crystallography Open Database"}, "values": {"electron_mass_mₑ": 30, "electron_masses_by_direction_mₑ": {"at 13° from [01−1]": 20, "at 6° from [011]": 32, "at 11° from the normal to the bc plane": "over 50"}, "electron_density_of_states_mass_mₑ": 17, "effective_density_of_conduction_states_at_300_K_per_cm3": 1.8e+21, "conduction_bottom_at": "near k = (0.35, 0.1, −0.6)", "distance_to_the_next_conduction_band_of_its_spin_eV": 0.0, "distance_to_the_conduction_bottom_of_the_other_spin_eV": 0.01, "hole_mass_mₑ": 2.8, "hole_masses_by_direction_mₑ": {"at 11° from [101]": 1.4, "at 7° from b": 3.2, "at 15° from [10−1]": 17}, "hole_density_of_states_mass_mₑ": 2.3, "effective_density_of_valence_states_at_300_K_per_cm3": 9e+19, "valence_top_at": "zone-boundary point k = (0.5, 0, −0.5)", "distance_to_the_next_valence_band_of_its_spin_eV": 0.29, "distance_to_the_valence_top_of_the_other_spin_eV": 0.04}, "ground_state": {"method": "r²SCAN+U+rVV10", "program": "dft", "energy_above_hull_meV_per_atom": 163, "magnetic_order": "ferromagnetic", "kind_of_order_is_decided_in_this_method": false}, "notes_on_the_results": {"notes": ["The conduction band comes within 0.02 eV of its bottom at the zone-boundary point k = (0.5, 0, −0.5) too.", "Electrons, whose edge lies at a point near k = (0.35, 0.1, −0.6): 20.3 mₑ at 13° from [01−1], 31.6 at 6° from [011] and 53 at 11° from the normal to the bc plane, with a harmonic mean of 30.1. Their band comes within 0.02 eV of that edge at the zone-boundary point k = (0.5, 0, −0.5), where the gap counts as direct. Their density-of-states mass, that of one band with both spins which would hold as many carriers as all their valleys do, is 17.1 mₑ. At the edge's own wavevector, the next band of its spin lies 0.06 eV higher. Among the states within 0.1 eV of the edge, that vertical distance falls to zero. The other spin's edge lies about 0.01 eV higher.", "The remaining notes are on the crystal's structure and ground state.", "The magnetic order is undecided, since the lowest states are too close to rank with confidence."], "on_the_method": {"known_error": "We have no test on magnets or on bands as narrow as its electrons', whose masses depend strongly on the functional and the U, and whose real carriers often hop as small polarons."}}, "run_times": {"this_property": ["r²SCAN+U+rVV10 single point with band energies, 6 runs (41 atoms, 120 k-points, spin-polarised): from 32 s (bands at 1 k-point) to 95 s (bands at 320 k-points) on 16 vCPUs (AMD EPYC), summing to 6.8 min.", "BoltzTraP2, band interpolation and Boltzmann transport (41 atoms, 13 bands, 344 irreducible k-points): 7 s on 4 vCPUs (AMD EPYC).", "Together these used 1.8 vCPU-hours."]}}